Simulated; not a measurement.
{"material": "amorphous Ti₀.₉Dy₀.₁O₁.₉₅ on GaN", "family": "amorphous insulators on GaN and silicon carbide", "design": {"channel": "GaN", "host": "Ti", "guest": "Dy", "share": 0.1, "nitrogen": 0}, "what": "one cell of amorphous Ti₀.₉Dy₀.₁O₁.₉₅", "formula": "Dy4Ti32O70", "method": "Quenched from the melt with the learned potential PET-MAD, which also gave the vibrations, and relaxed with its cell in r²SCAN (our DFT code). The gap with vibrations is from one snapshot, so its difference from the gap at rest is noisy. A gap is at Γ. It passes over one filled level for every 20 anions, and up to as many empty ones that are spread over fewer than ten atoms. The number of empty levels that are passed over is 1 in r²SCAN, 1 in HSE06, and in dielectric-dependent PBE0 1 at rest and 0 in the snapshot. So those four gaps may not all end on the same level. With no empty level passed over in each, and the same filled ones, the gaps would be 3.24, 4.44, 4.82 and 4.56 eV. Our DFT code is version 0.2.0, and VASP is version 6.6.1, in our patched build r10. PET-MAD gives forces in two ways, as the gradient of its energy and by a quicker direct prediction, which needn't agree with it. This cell was quenched with the gradient, and the glasses in the method's own check against measurements with the direct forces. The optical permittivity is from r²SCAN in VASP.", "check_against_measurements": {"summary": "Barriers for holes were compared with 18 photoemission values from three groups, mostly of simple oxides on GaN. A change of insulator within one group's values was 0.63 eV off, against 1.03 eV for predicting no change, but among the metal oxides alone it was hardly better than predicting no change. Barriers for electrons failed the same check (1.6 eV off, no better than no change), and oxynitrides, the interface's own dipole and the other properties are unchecked.", "properties": {"barrier for holes": {"bar": "missed, with an error in a change of 0.63 eV, where 0.5 was allowed and predicting no change gives 1.03", "least_change_taken_as_resolved": "0.65 eV"}}, "failed": {"barrier for electrons": "an error in a change of 1.63 eV, against a bar of 0.50 and 1.60 for predicting no change"}}, "known_limit": "Against 12 measured cases on GaN and SiC, ten of this method's conduction edges were within about 0.8 eV, as often high as low. MgO's was about 3 eV too low, and that of an oxide of Al and Ti 1.5 eV too high. So a change in the barrier for electrons between insulators was no better than predicting none. Where our DFT code holds a lanthanide's 4f shell in the core, it uses pslibrary's PAW files with an added f projector. That projector was set by agreement with VASP, so a repeat in VASP isn't wholly independent.", "caveats": ["The learned potential treated Dy as Y. DFT has Dy with its 4f shell in the core, so the edges leave out any 4f levels.", "By our own rule, a cell is partly crystallised if its cations' strongest Bragg peak is over half a perfect crystal's. Glassy ones have 0.15 to 0.4 of it, and some lie between.", "The hybrid's gaps of these glasses can miss those of real films by about 2 eV either way. Silica's is 9.9 eV against a measured 8.9 (Afanas'ev and Stesmans, 2000), and MgO's barriers on GaN are 2.3 eV for holes and 0.1 for electrons, against a measured 1.2 and 2.8 (Supardan and colleagues, 2019)."], "quench_ps": 13.8, "partly_crystallised": false, "density_g_cm3": 4.054, "optical_permittivity_zz": 4.772, "gap_ev": {"r2scan": 3.328, "hse06": 4.515, "dielectric_dependent_pbe0": 4.895, "dielectric_dependent_pbe0_with_vibrations": 4.557}, "cations": {"Dy": {"anions_around": 7.5, "median_bond_angstrom": 2.314}, "Ti": {"anions_around": 5.406, "median_bond_angstrom": 1.927}}, "largest_force_left_ev_angstrom": 0.037, "structure_from_learned_potential": {"lattice_angstrom": [[11.071, 0.0, 0.0], [0.0, 11.071, 0.0], [0.0, 0.0, 11.071]], "sites_fractional": [["O", 0.5206, 0.6777, 0.4736], ["O", 0.5806, 0.2116, 0.9201], ["O", 0.9319, 0.8967, 0.3904], ["O", 0.6006, 0.4798, 0.0075], ["O", 0.8837, 0.0792, 0.5557], ["O", 0.9698, 0.6657, 0.7906], ["Ti", 0.4357, 0.8893, 0.9783], ["Ti", 0.7173, 0.1549, 0.8741], ["Ti", 0.0412, 0.6577, 0.1531], ["O", 0.7581, 0.7127, 0.4151], ["Ti", 0.7663, 0.378, 0.4988], ["O", 0.921, 0.8493, 0.6104], ["O", 0.874, 0.4556, 0.7943], ["Ti", 0.9277, 0.29, 0.8218], ["Ti", 0.1503, 0.2399, 0.6456], ["O", 0.1161, 0.9952, 0.9329], ["Ti", 0.5723, 0.6885, 0.8363], ["O", 0.8871, 0.4014, 0.1219], ["O", 0.8347, 0.6437, 0.614], ["O", 0.0139, 0.3218, 0.6842], ["Ti", 0.8503, 0.7602, 0.7541], ["Ti", 0.2768, 0.4231, 0.2216], ["Ti", 0.1834, 0.7248, 0.5886], ["O", 0.9119, 0.4379, 0.5314], ["O", 0.2027, 0.3165, 0.1061], ["O", 0.7363, 0.6745, 0.8622], ["Ti", 0.7374, 0.112, 0.6062], ["O", 0.5046, 0.3217, 0.3515], ["O", 0.3229, 0.4807, 0.3715], ["O", 0.2564, 0.2737, 0.3123], ["Dy", 0.2642, 0.1898, 0.9617], ["O", 0.8752, 0.883, 0.8677], ["O", 0.3167, 0.6259, 0.6304], ["O", 0.3177, 0.8674, 0.0957], ["Ti", 0.1381, 0.1713, 0.2467], ["O", 0.2112, 0.3283, 0.5308], ["Ti", 0.3887, 0.585, 0.4896], ["O", 0.0542, 0.3005, 0.9312], ["O", 0.0731, 0.0838, 0.3727], ["Dy", 0.8026, 0.5174, 0.9732], ["O", 0.8001, 0.2965, 0.9472], ["O", 0.4038, 0.6769, 0.2209], ["O", 0.7679, 0.8685, 0.2135], ["Ti", 0.9176, 0.7376, 0.4846], ["Ti", 0.4575, 0.0202, 0.4584], ["Ti", 0.973, 0.5131, 0.6714], ["Dy", 0.3374, 0.4616, 0.7617], ["O", 0.4875, 0.8419, 0.8163], ["O", 0.8012, 0.1263, 0.2627], ["O", 0.9509, 0.6738, 0.303], ["Ti", 0.365, 0.3225, 0.4562], ["O", 0.6592, 0.2735, 0.1473], ["Ti", 0.5622, 0.9164, 0.6798], ["Ti", 0.3026, 0.7855, 0.2828], ["O", 0.6642, 0.0276, 0.7552], ["O", 0.1324, 0.5148, 0.1969], ["O", 0.0366, 0.5386, 0.9943], ["O", 0.6142, 0.994, 0.5317], ["O", 0.6483, 0.7714, 0.6721], ["O", 0.1156, 0.0789, 0.6311], ["O", 0.0026, 0.22, 0.1648], ["O", 0.3519, 0.0098, 0.8985], ["Ti", 0.6683, 0.6511, 0.5417], ["Ti", 0.1482, 0.9036, 0.0762], ["O", 0.1301, 0.5175, 0.7429], ["O", 0.923, 0.1195, 0.8289], ["O", 0.5135, 0.5631, 0.7716], ["O", 0.7511, 0.3739, 0.3408], ["O", 0.6552, 0.6203, 0.1984], ["O", 0.4222, 0.1934, 0.106], ["Ti", 0.7914, 0.7074, 0.2371], ["Ti", 0.5126, 0.3326, 0.0257], ["O", 0.2758, 0.7109, 0.4297], ["O", 0.4078, 0.9405, 0.611], ["O", 0.4203, 0.4498, 0.1421], ["O", 0.1446, 0.7875, 0.2246], ["O", 0.5081, 0.7158, 0.9986], ["O", 0.5339, 0.0899, 0.309], ["Ti", 0.8777, 0.9807, 0.253], ["O", 0.4219, 0.4297, 0.5688], ["O", 0.2269, 0.0659, 0.1531], ["Ti", 0.6378, 0.2457, 0.3159], ["O", 0.1009, 0.7575, 0.0099], ["Ti", 0.8217, 0.2381, 0.1209], ["O", 0.9886, 0.9608, 0.1242], ["O", 0.3907, 0.3492, 0.9239], ["O", 0.2799, 0.5904, 0.9074], ["O", 0.8779, 0.6679, 0.0973], ["O", 0.1525, 0.8799, 0.5399], ["Ti", 0.4266, 0.0517, 0.1863], ["Ti", 0.5162, 0.5971, 0.1186], ["Ti", 0.137, 0.639, 0.8722], ["Ti", 0.0232, 0.9936, 0.5087], ["O", 0.257, 0.2377, 0.7657], ["Dy", 0.2401, 0.9608, 0.735], ["O", 0.6613, 0.4911, 0.5515], ["O", 0.6861, 0.2206, 0.492], ["O", 0.183, 0.775, 0.7551], ["O", 0.3927, 0.1574, 0.501], ["O", 0.0494, 0.6419, 0.5428], ["O", 0.7604, 0.2353, 0.7213], ["Ti", 0.0496, 0.3907, 0.0746], ["O", 0.8026, 0.0871, 0.0211], ["Ti", 0.939, 0.0054, 0.9454], ["O", 0.5275, 0.9741, 0.0799], ["O", 0.3693, 0.9379, 0.3311]]}, "structure_after_r2scan": {"lattice_angstrom": [[11.128, -0.15, 0.009], [-0.15, 11.025, 0.11], [0.009, 0.11, 11.025]], "sites_fractional": [["O", 0.5208, 0.6792, 0.4762], ["O", 0.581, 0.2087, 0.9202], ["O", 0.9325, 0.8976, 0.3871], ["O", 0.6028, 0.4809, 0.0089], ["O", 0.8824, 0.0787, 0.5576], ["O", 0.972, 0.6689, 0.7896], ["Ti", 0.4377, 0.8893, 0.9782], ["Ti", 0.7158, 0.1514, 0.8765], ["Ti", 0.0399, 0.6564, 0.1496], ["O", 0.757, 0.7135, 0.415], ["Ti", 0.768, 0.3842, 0.4908], ["O", 0.9252, 0.8504, 0.6058], ["O", 0.8714, 0.4576, 0.7915], ["Ti", 0.924, 0.2935, 0.8203], ["Ti", 0.1421, 0.2395, 0.6488], ["O", 0.1179, 0.0002, 0.9354], ["Ti", 0.5745, 0.6882, 0.8406], ["O", 0.8883, 0.3985, 0.1227], ["O", 0.8339, 0.6449, 0.6139], ["O", 0.0111, 0.3284, 0.6815], ["Ti", 0.8533, 0.7604, 0.7523], ["Ti", 0.2763, 0.4277, 0.2193], ["Ti", 0.187, 0.7268, 0.5876], ["O", 0.913, 0.4468, 0.5251], ["O", 0.2042, 0.321, 0.1024], ["O", 0.7381, 0.6732, 0.8614], ["Ti", 0.7389, 0.1145, 0.6071], ["O", 0.505, 0.3222, 0.3551], ["O", 0.3251, 0.4797, 0.3716], ["O", 0.258, 0.2762, 0.3095], ["Dy", 0.2632, 0.188, 0.9642], ["O", 0.8785, 0.884, 0.8647], ["O", 0.317, 0.6269, 0.6319], ["O", 0.321, 0.8742, 0.1019], ["Ti", 0.1373, 0.171, 0.2502], ["O", 0.2081, 0.3198, 0.5281], ["Ti", 0.3875, 0.5849, 0.4914], ["O", 0.0514, 0.3086, 0.9292], ["O", 0.0734, 0.0866, 0.3778], ["Dy", 0.8051, 0.5158, 0.9717], ["O", 0.8004, 0.295, 0.9482], ["O", 0.3954, 0.6683, 0.2158], ["O", 0.7659, 0.8647, 0.2103], ["Ti", 0.9176, 0.7356, 0.4783], ["Ti", 0.4561, 0.0186, 0.4585], ["Ti", 0.9735, 0.5168, 0.6684], ["Dy", 0.333, 0.4622, 0.7643], ["O", 0.4919, 0.8421, 0.8189], ["O", 0.8025, 0.1247, 0.2635], ["O", 0.9478, 0.6729, 0.3048], ["Ti", 0.3628, 0.3214, 0.4569], ["O", 0.6593, 0.2693, 0.147], ["Ti", 0.5647, 0.9135, 0.6784], ["Ti", 0.3027, 0.7813, 0.2787], ["O", 0.6668, 0.0253, 0.7559], ["O", 0.132, 0.5173, 0.1955], ["O", 0.0322, 0.5422, 0.9949], ["O", 0.6133, 0.9991, 0.532], ["O", 0.6502, 0.772, 0.6724], ["O", 0.1102, 0.0756, 0.638], ["O", 0.0046, 0.2191, 0.1634], ["O", 0.3529, 0.0086, 0.8985], ["Ti", 0.6674, 0.6499, 0.5436], ["Ti", 0.149, 0.9081, 0.0802], ["O", 0.1294, 0.5214, 0.7425], ["O", 0.9277, 0.1229, 0.8304], ["O", 0.5101, 0.5656, 0.7735], ["O", 0.7499, 0.3811, 0.3332], ["O", 0.6501, 0.6177, 0.2066], ["O", 0.4202, 0.1898, 0.1042], ["Ti", 0.7897, 0.7041, 0.2365], ["Ti", 0.5143, 0.3294, 0.0245], ["O", 0.2753, 0.7087, 0.4293], ["O", 0.4092, 0.935, 0.6119], ["O", 0.4223, 0.4432, 0.1413], ["O", 0.1442, 0.7869, 0.2256], ["O", 0.5093, 0.7159, 0.0017], ["O", 0.5335, 0.0901, 0.308], ["Ti", 0.8753, 0.979, 0.2502], ["O", 0.4164, 0.4285, 0.5721], ["O", 0.2228, 0.065, 0.1564], ["Ti", 0.6347, 0.2477, 0.3164], ["O", 0.1054, 0.7585, 0.0106], ["Ti", 0.8217, 0.2356, 0.1219], ["O", 0.9891, 0.9585, 0.1244], ["O", 0.3943, 0.3463, 0.9218], ["O", 0.2774, 0.5877, 0.911], ["O", 0.876, 0.6658, 0.0972], ["O", 0.1562, 0.8832, 0.5391], ["Ti", 0.4276, 0.046, 0.1848], ["Ti", 0.5161, 0.5928, 0.12], ["Ti", 0.1379, 0.6403, 0.8727], ["Ti", 0.0206, 0.9897, 0.5157], ["O", 0.2499, 0.2416, 0.7682], ["Dy", 0.2441, 0.9635, 0.7326], ["O", 0.6601, 0.4892, 0.5489], ["O", 0.6917, 0.2246, 0.4898], ["O", 0.1884, 0.7765, 0.7556], ["O", 0.3891, 0.1533, 0.4992], ["O", 0.0497, 0.6464, 0.5437], ["O", 0.7627, 0.2343, 0.7245], ["Ti", 0.0507, 0.3892, 0.074], ["O", 0.8036, 0.0827, 0.0217], ["Ti", 0.9406, 0.0058, 0.9456], ["O", 0.5308, 0.9767, 0.0768], ["O", 0.3721, 0.9326, 0.3321]]}, "run_times": ["r²SCAN and HSE06 on the channel's crystal in our DFT code (4 atoms): 11 s on 16 vCPUs (Intel Xeon).", "melt and quench of the insulator on the channel with PET-MAD, 10 runs (286 atoms): 1,099 to 1,858 s each on 16 vCPUs (AMD EPYC).", "r²SCAN relaxation of the stack in our DFT code, 10 runs (376 atoms): 395 to 1,068 s each on 16 vCPUs (AMD EPYC, Intel Xeon).", "melt, quench and vibrations of the glass with PET-MAD, on its energy's gradient, 6 runs (106 atoms): 3,571 to 3,688 s each on 4 vCPUs (AMD EPYC).", "r²SCAN relaxation of the glass in our DFT code, 6 runs (106 atoms): 154 to 580 s each on 16 vCPUs (AMD EPYC).", "levels of the glass in our DFT code, once with HSE06 and twice with dielectric-dependent PBE0, 6 runs (106 atoms): 345 to 562 s each on 16 vCPUs (AMD EPYC, Intel Xeon)."]}